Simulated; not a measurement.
{"formula": "SrCaV(PO4)2", "space_group": "P-1", "property": "magnetic ground state among collinear orders", "method": {"name": "r²SCAN+U (U = 1 eV on V)", "program": "dft", "known_error": "On oxides and halides with a U in our tests, it told rightly whether a magnet has a net moment or is an antiferromagnet in 158 of 184, missed measured ordered moments by 0.3 μB on average, and gave an order to 10 of 11 that really have none. Its competing phases and elements may have used one too. Put on one zero, their energies agreed within 0.13 meV per atom in nine of ten, but about one magnetic run in fifty ended in another state."}, "notes": ["The moments are spins alone, and a site's is that within a sphere whose radius is about 0.4 of its atom's shortest bond.", "In our tests on oxides, the gap in r²SCAN with a U missed measured ones by 0.5 eV on average, and was about as often too wide as too narrow."], "caution": "Some of these results are doubtful; see the notes after them.", "values": {"magnetic_order": "antiferromagnetic", "kind_of_order_is_decided_in_this_method": true, "net_moment_μB_per_formula_unit": 0.0, "site_moments_μB": {"V": [2.23, -2.23]}, "list_of_orders": [{"order": "the ground state's order (spins opposed in all of the V–V pairs at 3.22 Å, all at 4.52 Å, none at 4.73 Å and none at 7.90 Å)", "energy_meV_per_magnetic_atom": -26}, {"order": "spins opposed in all of the V–V pairs at 3.22 Å, all at 4.52 Å, none at 4.73 Å and all at 7.90 Å", "energy_meV_per_magnetic_atom": -26}, {"order": "spins opposed in all of the V–V pairs at 3.22 Å, all at 4.52 Å, all at 4.73 Å and all at 7.90 Å", "energy_meV_per_magnetic_atom": -25}, {"order": "spins opposed in all of the V–V pairs at 3.22 Å, all at 4.52 Å, all at 4.73 Å and none at 7.90 Å", "energy_meV_per_magnetic_atom": -25}, {"order": "parallel spins", "energy_meV_per_magnetic_atom": 0}]}, "structure": {"cell": {"a": 5.669, "b": 6.832, "c": 9.48, "alpha": 109.39, "beta": 101.53, "gamma": 97.84}, "sites": [["Sr", "2i", 0.2256, 0.1981, 0.4365], ["Ca", "2i", 0.5218, 0.4288, 0.1664], ["V", "2i", 0.1438, 0.8541, 0.0612], ["P", "2i", 0.1236, 0.5856, 0.2795], ["P", "2i", 0.3457, 0.032, 0.7976], ["O", "2i", 0.0965, 0.4178, 0.1162], ["O", "2i", 0.1004, 0.4602, 0.6597], ["O", "2i", 0.1386, 0.965, 0.8693], ["O", "2i", 0.1563, 0.8061, 0.2689], ["O", "2i", 0.2384, 0.0165, 0.6341], ["O", "2i", 0.361, 0.5649, 0.3821], ["O", "2i", 0.4605, 0.1094, 0.1998], ["O", "2i", 0.4975, 0.2597, 0.9088]], "relaxed_in": "r²SCAN+U (U = 1 eV on V)", "starting_structure": "a calculated one from the Materials Project"}, "ground_state": {"method": "r²SCAN+U", "program": "dft", "energy_above_hull_meV_per_atom": 29}, "notes_on_the_results": {"notes": ["By their coarse meshes of k-points, the list's energies can be several meV off.", "Spins are opposed in all of the V–V pairs at 3.11 Å. The spins form alternating (1 −2 0) layers, 3.0 Å apart.", "This is the lowest state found from 17 collinear starts. The list's distances and energies, per V, are from rougher runs with fewer k-points, on the structure relaxed from parallel spins. With the two compared states relaxed and with the full k-points, this state lies 33 meV per V below parallel spins. The list leaves out further states, from −25 up."]}}